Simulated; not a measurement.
{"formula": "La6In5Sb", "space_group": "Immm", "property": "Bader charges", "method": {"name": "r²SCAN, with Bader's analysis of the density", "program": "our DFT code", "known_error": "In our tests on over 100 crystals, our DFT code's and VASP's mean charges of an element differed by 0.01 e in the median, and by about 0.3 e at most, in perchlorates, where our DFT code's match a calculation with all the electrons."}, "notes": ["Sites are numbered by element in the order of the structure's list, and are given only where an element's atoms differ by 0.05 e or more.", "A Bader charge is not an oxidation state: in a salt it's usually smaller, and in an alloy it also counts how the atoms share the space.", "Our own script averages the atoms' charges, and gives any maximum of the density on a bond between two like atoms of a non-metal or metalloid to those atoms.", "Electrons between the atoms, as in an electride, count as an atom's unless the density has a maximum there.", "The values leave out spin–orbit coupling."], "structure": {"cell": {"a": 5.233, "b": 8.888, "c": 15.827}, "sites": [["La", "4g", 0, 0.2578, 0], ["La", "8l", 0, 0.2441, 0.3371], ["In", "2b", 0, 0.5, 0.5], ["In", "4i", 0, 0, 0.1647], ["In", "4j", 0.5, 0, 0.317], ["Sb", "2c", 0.5, 0.5, 0]], "relaxed_in": "r²SCAN", "starting_structure": "a calculated one from the Alexandria database"}, "values": {"mean_charges_e": {"La": 1.18, "In": -1.1, "Sb": -1.56}, "charges_of_unlike_sites_e": {"In1": -1.15, "In2": -1.07, "In3": -1.11}, "mean_basin_volumes_Å3": {"La": 26.0, "In": 34.7, "Sb": 38.5}}, "ground_state": {"method": "r²SCAN", "program": "our DFT code", "energy_above_hull_meV_per_atom": 83, "magnetic_order": "none"}, "run_times": {"this_property": ["Our DFT code, r²SCAN single point with Bader charges (12 atoms, 240 k-points): 11 s on 16 vCPUs (AMD EPYC)."]}}